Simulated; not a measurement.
{"formula": "SrPd4Au8", "space_group": "I4/mmm", "property": "Mössbauer parameters", "of": {"nucleus": "197Au"}, "method": {"name": "r²SCAN", "program": "dft", "known_error": "Those of linear gold(I) were 11 to 38% too small, and those of square-planar gold(III) up to 1.9 mm/s off, most of all where the measured one is near zero."}, "notes": ["Spin–orbit coupling is left out, which can move the gradients at and beside Au. In our tests it moved some heavy elements' by next to nothing, and Bi's in Bi₂Se₃ by over half.", "Where the asymmetry is near 1, the signs and Vzz's axis say little."], "values": {"sites": {"Au1": {"isomer_shift_mm_per_s": null, "quadrupole_splitting_mm_per_s": 1.59, "Vzz_1e21_V_per_m2": 13.2, "asymmetry": 0.95, "Vzz_axis": "at right angles to c (along its bonds to Au and Sr)"}, "Au2": {"isomer_shift_mm_per_s": null, "quadrupole_splitting_mm_per_s": -2.07, "Vzz_1e21_V_per_m2": -19.3, "asymmetry": 0.23, "Vzz_axis": "at right angles to c"}}}, "structure": {"cell": {"a": 9.265, "c": 5.566}, "sites": [["Sr", "2a", 0, 0, 0], ["Pd", "8f", 0.25, 0.25, 0.25], ["Au", "8i", 0.3417, 0, 0], ["Au", "8j", 0.2781, 0.5, 0]], "relaxed_in": "r²SCAN", "starting_structure": "a calculated one from the Alexandria database"}, "ground_state": {"method": "r²SCAN", "program": "dft", "energy_above_hull_meV_per_atom": 23, "magnetic_order": "none"}, "notes_on_the_results": {"notes": ["The parameters are for atoms at rest. Velocities are for the γ ray of 77.3 keV. The splitting has the sign of eQVzz, for the ground level's tabulated quadrupole moment Q of +547 mb (Stone, IAEA, INDC(NDS)-0833, 2021). A site's number counts its element's sites in the structure's order.", "At Au1 the isomer shift comes out as +0.42 mm/s.", "At Au2 the isomer shift comes out as +1.35 mm/s.", "By Löwdin's projections in the DFT code, Au1's d orbitals hold 9.77 electrons, and dxy + dx²−y² − (dxz + dyz)/2 − dz² is −0.01, with z along the axis of Vzz; Au2's d orbitals hold 9.74 electrons, and dxy + dx²−y² − (dxz + dyz)/2 − dz² is +0.04, with z along the axis of Vzz. These counts move charge from anions to cations, so they compare only between sites with like neighbours, and to about 0.03 electron. A positive imbalance makes Vzz more positive, but uneven p orbitals, which aren't counted, often outweigh it.", "The isomer shift is against a source in Pt, from the density at the nucleus by a straight line that is fitted to the measured shifts of 12 sites. It misses those by nearly a fifth of their range, so the shift isn't given as a value."]}, "run_times": {"this_property": ["r²SCAN single point with electric field gradients (13 atoms, 768 k-points): 2.8 min on 4 vCPUs (Intel Xeon).", "r²SCAN single point with electric field gradients on a coarser k-mesh as a check (13 atoms, 360 k-points): 60 s on 4 vCPUs (Intel Xeon).", "r²SCAN single point (13 atoms, 360 k-points): 48 s on 4 vCPUs (AMD EPYC).", "Together these used 18 vCPU-minutes."]}}